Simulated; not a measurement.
{"formula": "ZnInGaO4", "space_group": "R3m", "property": "point defect", "of": {"defect": "interstitial B"}, "method": {"name": "HSE06 supercell at one k-point, with the atoms relaxed from where r²SCAN left them after a search in PBEsol, and corrected for its size", "program": "VASP 6.6.1, with our DFT code for the band gap and the permittivities, and pydefect 0.10.1 for the correction", "known_error": "This sort of defect wasn't checked systematically, but donors' levels deeper than 0.1 eV were 0.3 eV from measured ones on average, and anion vacancies' 0.5 eV; those tests had no relaxation in the hybrid. This method failed a later check on impurities of many sorts, though it would have passed without the cases in Ge. It missed 11 of 52 measured levels, and we allowed at most a fifth. With each missed one put at a band edge, it was off by 17% of the gap on average, and a guess of mid-gap by 24%. That leaves out 54 more, which it hadn't settled or hadn't been run for. Of the 33 in hosts other than Ge it missed 2, and was off by 9%, against that guess's 24%."}, "notes": ["Charges from +3 to +1 were calculated, in a supercell of 63 atoms whose images lie 9.9 Å apart. There, at one mean-value k-point, away from Γ, VASP relaxed 21 defect structures with PBEsol, and then, with r²SCAN, the best at each charge that the defect held. A relaxation stops, often at its first step in the second functional, once it is predicted to gain under 4 meV more in the first or 8 meV in the second, and that gain is counted. One that runs out of steps may have up to 50 meV left. The size correction (after Kumagai and Oba) uses a static permittivity of 9.4 to 13.0 by axis.", "Only its likeliest places were calculated, so a lower one may have been missed. Only the nearest neighbours are listed, so longer bonds may be left out.", "The remaining notes are on the crystal's structure and ground state.", "The gap of an oxide of Zn, Cd, In or tetravalent Sn in r²SCAN is often half the real one."], "caution": "Some of these results are doubtful; see the notes after them.", "structure": {"cell": {"a": 3.311, "c": 25.764}, "sites": [["Zn", "3a", 0, 0, 0], ["In", "3a", 0, 0, 0.2157], ["Ga", "3a", 0, 0, 0.4316], ["O", "3a", 0, 0, 0.0977], ["O", "3a", 0, 0, 0.3553], ["O", "3a", 0, 0, 0.5074], ["O", "3a", 0, 0, 0.9235]], "relaxed_in": "r²SCAN", "starting_structure": "a calculated one from the Materials Project"}, "values": {"host_band_gap_eV": 3.03, "stable_charges": null, "transition_levels": [{"charges": "+3/+2", "above_valence_band_eV": null, "below_conduction_band_eV": null}, {"charges": "+2/+1", "above_valence_band_eV": null, "below_conduction_band_eV": null}, {"charges": "+1/0", "above_valence_band_eV": null, "below_conduction_band_eV": null}]}, "ground_state": {"method": "r²SCAN", "program": "our DFT code", "energy_above_hull_meV_per_atom": 22, "magnetic_order": "none"}, "notes_on_the_results": {"notes": ["VASP then relaxed the perfect cell and three of the defect's structures in HSE06, on the same lattice. The perfect cell's atoms moved by up to 0.02 Å, which gained 0.02 eV, and the defect's structures were given the same moves beforehand. The valence-band top is the perfect cell's highest level, moved by r²SCAN's step from its k-point to the true top. The gap of 3.03 eV is HSE06's by our DFT code on r²SCAN's structure, plus the 0.02 eV by which relaxing widened it at the cell's k-point.", "With r²SCAN, VASP also ran the states that are stable or nearly so in a larger supercell, of 175 atoms whose images lie 12.8 Å apart, but not every run there finished and came to rest. So they all keep the first cell's energies.", "As the Fermi level rises through the gap, the defect's charge seems to go from +3 to +2, then +1, then 0. (+3/+2) isn't settled: at a charge of +2, no state was found that holds its electron, but with a calculated band mass of 0.23 free-electron masses that would be bound too tightly for a hydrogen-like model. (+2/+1) isn't settled: at a charge of +2, no state was found that holds its electron, but with a calculated band mass of 0.23 free-electron masses that would be bound too tightly for a hydrogen-like model. (+1/0) isn't settled: at a charge of +1, a further electron may well be held like the one before it, but this method can't show by how much. It isn't known whether the defect can turn negative.", "Counting from the valence-band top, the study from r²SCAN's energies, in HSE06's gap of 3.01 eV on r²SCAN's structure, has (+3/+2) not settled; (+2/+1) not settled; (+1/0) not settled. Not all of that study's levels are settled.", "At a charge of +3, it has 3 O at 1.39 Å.", "In HSE06 some of the charge is in a band at a charge of +2, so that state is left out.", "The defect's own relaxation in HSE06 gained 0.07 eV at +3 and 0.05 eV at +1.", "These further numbers aren't settled. A state at a charge of +2 isn't counted, since some of the charge is in a band. If it is counted, then by HSE06's own states, at +3, +2 and +1, (+3/+2) lies 0.08 eV below the conduction-band bottom, and (+2/+1) lies 0.86 eV inside the conduction band. The energy of so spread an electron depends on the cell. At its one k-point, the perfect crystal's lowest empty level lies 0.98 eV above the conduction-band bottom, and the electron gains up to 0.18 eV by exchange with itself.", "HSE06 often makes so wide a gap too narrow, by a few tenths of an eV or, in the widest, by over 2 eV, so levels may lie further from one edge or both than is given, and one just inside the true gap may be missed.", "This defect has settled charges or levels only in r²SCAN, so no other functional confirms them.", "Across a series of dopants between the atoms in this crystal, r²SCAN, HSE06 and DD-RSH-CAM agree on the trend of the levels that all three give as values. Among 9 dopants, 10 pairs of those levels have the same charges and lie at least 5% of the gap apart in some functional, and all three put 10 of these pairs in the same order. That leaves out any level that one of them doesn't settle, on which they may agree less. On whether a dopant can turn positive, negative, both or neither anywhere in the gap, they agree for 8 of the 9 whose stable charges all three give."]}, "run_times": {"this_property": ["Our DFT code, r²SCAN single point (7 atoms, 121 k-points): 4 s on 4 vCPUs (AMD EPYC).", "Our DFT code, HSE06 single point with band energies (7 atoms, 121 k-points, bands at 3 k-points): 31 s on 16 vCPUs (AMD EPYC).", "Our DFT code, r²SCAN single point with band energies (7 atoms, 432 k-points, bands at 4 k-points): 5 s on 4 vCPUs (AMD EPYC).", "Our DFT code, r²SCAN DFPT Γ-point phonons, permittivity and Born charges with their ground state (7 atoms, 256 k-points, further k-points of its own for the field's response): 15 s on 16 vCPUs (AMD EPYC).", "pydefect, finite-size charge corrections, 26 runs: 2 to 3 s each on 4 vCPUs (AMD EPYC), summing to 74 s.", "Its runs, timed or not, include those on the perfect crystal, and the semilocal search for the defect's structures."]}}